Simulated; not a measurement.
{"material": "amorphous Hf₈₀Ba₂₀ oxide", "nominal_atomic_percent": {"Ba": 7.14, "Hf": 28.57, "O": 64.29}, "how_its_cells_were_made": "The learned potential PET-MAD-S 1.6 cooled 6 melts of about 98 atoms (starting temperature 4200 to 4500 K) at 93 to 99 K/ps, with its pressure corrected to DFT's, to 45% of their starting temperature, and then to 300 K in a few ps. VASP, in r²SCAN+rVV10 without spin, then relaxed each glass's atoms and volume at 0 K. Springs kept the hot anions from pairing. So fast a quench leaves more disorder than a real glass has, and the composition may really crystallise or unmix.", "cells": 6, "density": {"method": "The volume that VASP's r²SCAN+rVV10 gave after the learned potential's quench.", "known_error": "It was 4% from the measured density (root mean square) in 45 oxide glasses and dense films.", "g_per_cm3": 8.4}, "thermal_conductivity": {"method": "Calculated by the harmonic theory of Allen and Feldman, in r²SCAN+rVV10 without spin, by our plane-wave PAW DFT code. That relaxed each cell's atoms again at its volume, to 0.003 eV/Å, and found its force constants by perturbation theory, at 500 eV and Γ. They were interpolated to 4×4×4 wavevectors, with the long-ranged forces of the Born charges. A mode's diffusivity sums its couplings to the others by the heat flux, and we gave that sum's delta function a Gaussian's standard deviation of 1 to 1.1 meV, which is four spacings of the lower half of the modes. The modes have Bose–Einstein statistics, and the structure is frozen at every temperature. Anharmonicity, the long free paths of sound waves, any electrons' heat and a film's interfaces are left out.", "known_error": "It usually reads low, and it failed its check on films. For about 55 bulk oxide glasses at room temperature, it gave a median 0.8 of the measured value, and 0.65 to 1.1 for eight in ten. About a quarter of those were measured as diffusivities, which we multiplied by our own heat capacities. For 19 oxide and nitride films the median was 0.8 too, but that range was 0.5 to 1.6, and it predicted the changes between one laboratory's films no better than assuming none. In–Zn and In–Ga–Zn oxides read 0.45 to 0.75, and no oxide of Hf or Zr could be checked. Other temperatures are nearly unchecked, and the cold values can be much lower still, as Si₃N₄'s was at 100 K.", "numerical_tests": "In tests on three to fourteen oxide cells each, other k-points, a higher cutoff or HSE06 moved the value at 300 K by under 2%. Twice the atoms moved Al₂O₃'s by 2%, and SiO₂'s by −1 ± 8%. VASP's force constants, with our own sum, agreed within 3% in two cells.", "cautions": ["Some of these results are doubtful; see the notes after them."], "at_300_k_w_per_m_k": 0.69, "its_standard_error_over_the_cells": 0.01, "by_cell_at_300_k_w_per_m_k": {"1": 0.694, "2": 0.705, "3": 0.66, "4": 0.683, "5": 0.729, "6": 0.671}, "thermal_diffusivity_at_300_k_mm2_per_s": 0.301, "by_temperature_w_per_m_k": {"100 K": 0.359, "150 K": 0.482, "200 K": 0.575, "250 K": 0.643, "300 K": 0.69, "400 K": 0.749, "500 K": 0.782, "600 K": 0.801}, "notes_on_the_results": {"cautions": ["In cells 2 and 5, some interpolated modes away from Γ are imaginary, and are left out."]}}, "minimum_thermal_conductivity": {"method": "Cahill and Pohl's formula, for comparison, with the speeds of sound from Voigt's averages of VASP's r²SCAN+rVV10 elastic constants. For those a learned potential proposed how the ions follow a strain.", "known_error": "For about 75 oxides and nitrides, the value at 300 K was a median 1.0 times the measured one, and 0.7 to 1.6 for eight in ten. Such cells' Young's moduli average about a fifth under the measured ones, so the speeds are probably a tenth low.", "longitudinal_and_transverse_speeds_km_per_s": [4.38, 2.28], "at_300_k_w_per_m_k": 0.79, "at_high_temperature_w_per_m_k": 0.85}, "thermodynamics": {"method": "Our harmonic sums over the same r²SCAN+rVV10 modes of our DFT code, at constant volume.", "known_error": "They weren't checked against measurements. They leave out anharmonicity, expansion, the glass transition and the configurational entropy.", "heat_capacity_j_per_g_k": {"100 K": 0.125, "150 K": 0.179, "200 K": 0.22, "250 K": 0.251, "300 K": 0.273, "400 K": 0.301, "500 K": 0.317, "600 K": 0.326}, "vibrational_entropy_at_300_k_j_per_k_and_mole_of_atoms": 22.3, "zero_point_energy_mev_per_atom": 63.1}, "vibrations": {"method": "Our sums over the same harmonic r²SCAN+rVV10 modes and Allen–Feldman diffusivities of our DFT code, with the cells pooled. A participation ratio is 1 where all atoms share a mode's energy equally.", "known_error": "They weren't checked against measurements. In four cells of various glasses, VASP's wavenumbers agreed within about 5 cm⁻¹ (root mean square). So small a cell describes the lowest band poorly, and overstates a localised mode's participation ratio.", "columns": ["per cent of the modes", "their mean diffusivity in mm²/s", "per cent of the conductivity at 300 K", "their mean participation ratio at Γ", "per cent of the infrared intensity at Γ, by the Born charges of every cell"], "by_wavenumber_per_cm": {"0 to 50": [2.8, 0.609, 7.3, 0.13, 0.2], "50 to 100": [10.8, 0.397, 18.0, 0.23, 1.0], "100 to 150": [11.3, 0.347, 16.2, 0.27, 2.0], "150 to 200": [9.1, 0.267, 9.8, 0.31, 3.0], "200 to 250": [7.8, 0.199, 6.0, 0.31, 4.3], "250 to 300": [6.4, 0.227, 5.4, 0.29, 11.3], "300 to 350": [6.4, 0.274, 6.1, 0.3, 18.1], "350 to 400": [6.9, 0.299, 6.8, 0.31, 15.7], "400 to 450": [6.7, 0.298, 6.1, 0.3, 10.8], "450 to 500": [6.7, 0.288, 5.4, 0.28, 10.7], "500 to 550": [6.5, 0.275, 4.6, 0.28, 8.7], "550 to 600": [5.5, 0.253, 3.3, 0.25, 6.3], "600 to 650": [3.8, 0.241, 1.9, 0.23, 3.1], "650 to 700": [3.2, 0.255, 1.5, 0.26, 1.6], "700 to 750": [3.1, 0.199, 1.1, 0.2, 1.5], "750 to 800": [2.4, 0.103, 0.4, 0.12, 1.1], "800 to 850": [0.8, 0.034, 0.0, 0.06, 0.5]}}, "dielectric_response": {"method": "Perturbation theory in r²SCAN+rVV10 by our DFT code, on a shifted 2×2×2 mesh, with the ions' part from the harmonic modes at Γ. One soft mode can dominate that part in a cell, so these are medians over every cell.", "known_error": "These weren't themselves checked against measurements. In 356 oxide cells both constants were a median 2% above those of a method in VASP, whose static constant erred by about 25% against measured oxides. That one was 1.6 to 1.8 times too high for five of nine films with much La or Zr, and only 0.4 to 0.6 of the four highest measured constants, those of Nb₂O₅, SrTa₂O₆, LaLuO₃ and a bismuth borate.", "electronic_dielectric_constant": 4.03, "static_dielectric_constant": 18.1, "mean_born_charges_e": {"Ba": 2.84, "Hf": 4.79, "O": -2.44}}, "run_times": ["r²SCAN+rVV10 relaxation, perturbation theory with a field and Allen–Feldman sums in our DFT code, 6 runs (98 to 101 atoms): 589 to 1,071 s each on 16 vCPUs (AMD EPYC)."]}